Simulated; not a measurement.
{"formula": "Mg2Pt3O8", "space_group": "C2/m", "property": "Seebeck coefficient against doping and temperature", "of": {"carriers": "electrons"}, "method": {"name": "Boltzmann equation at a constant relaxation time, on HSE06's bands with spin–orbit coupling, as our own script fitted them to its levels and r²SCAN's", "program": "The DFT code and BoltzTraP2 26.3.1", "known_error": "In our only tests with gaps over 1 eV in r²SCAN, on three oxides and TiCoSb, whose gaps reach 2.2 eV, it fell short of all 14 measured coefficients, typically by a third."}, "notes": ["BoltzTraP2 interpolated the bands from 280 k-points that symmetry leaves distinct, and misses further points near the edges by about 2 meV.", "Each mass is that of one parabolic band with as many electrons and the same conductivity or Seebeck coefficient.", "The values without an axis are for grains of all orientations side by side. In so low a symmetry the axes are the conductivity's principal ones, which are found anew at each doping and temperature.", "While one sign of carrier conducts, the coefficient depends on how the relaxation time changes with energy, and not on its length. The second set of values has scattering in proportion to the density of states, which in doped crystals missed measurements by more, nearly always falling short, and sometimes had the wrong sign.", "The highest power factor is sought among the dopings of 10¹⁷ to 10²¹ per cm³ that give the coefficient the carriers' own sign, and leave the Fermi level within 0.5 eV of the gap.", "Doping only moves the Fermi level in the static crystal's bands, which is crude at 10²¹ per cm³. Phonon drag and polarons are left out, and whether the crystal can be so doped or so heated isn't calculated.", "The remaining notes are on the crystal's structure and ground state.", "In our tests on compounds of Rh, Ir, Pd, Pt or Au with oxygen or a halogen, the gap in r²SCAN was typically 30 to 50% narrower than HSE06's, which may itself be too wide."], "values": {"net_doping_per_cm3": [1e+18, 1e+19, 1e+20, 1e+21], "seebeck_coefficient_microvolt_per_K": {"300 K": [-667, -469, -277, -109], "600 K": [-747, -548, -351, -157], "900 K": [-778, -580, -382, -183]}, "seebeck_coefficient_with_scattering_by_density_of_states_microvolt_per_K": {"300 K": [-576, -379, -197, -80], "600 K": [-694, -496, -301, -126], "900 K": [-742, -543, -346, -154]}, "seebeck_coefficient_by_axis_microvolt_per_K": {"best conducting": {"300 K": [-677, -480, -288, -116], "600 K": [-751, -553, -355, -158], "900 K": [-778, -580, -381, -181]}, "second": {"300 K": [-658, -460, -267, -100], "600 K": [-741, -543, -346, -156], "900 K": [-779, -581, -383, -187]}, "third": {"300 K": [-656, -458, -266, -103], "600 K": [-742, -544, -346, -157], "900 K": [-777, -579, -381, -184]}}, "conductivity_over_relaxation_time_1e18_per_ohm_m_s": {"300 K": [0.023, 0.23, 2.3, 20], "600 K": [0.019, 0.19, 1.9, 17], "900 K": [0.015, 0.15, 1.5, 14]}, "conductivity_over_relaxation_time_by_axis_1e18_per_ohm_m_s": {"best conducting": {"300 K": [0.034, 0.34, 3.3, 32], "600 K": [0.029, 0.29, 2.9, 27], "900 K": [0.024, 0.24, 2.4, 22]}, "second": {"300 K": [0.018, 0.18, 1.8, 14], "600 K": [0.014, 0.14, 1.3, 12], "900 K": [0.011, 0.11, 1.1, 9.9]}, "third": {"300 K": [0.018, 0.18, 1.7, 14], "600 K": [0.013, 0.13, 1.3, 12], "900 K": [0.011, 0.11, 1.1, 9.7]}}, "fermi_level_above_the_conduction_band_bottom_eV": {"300 K": [-0.13, -0.07, 0.0, 0.08], "600 K": [-0.32, -0.2, -0.08, 0.06], "900 K": [-0.54, -0.36, -0.18, 0.02]}, "conductivity_mass_in_electron_masses": {"300 K": [1.2, 1.2, 1.2, 1.4], "600 K": [1.5, 1.5, 1.5, 1.7], "900 K": [1.8, 1.8, 1.9, 2.0]}, "seebeck_mass_in_electron_masses": {"300 K": [3.8, 3.8, 3.9, 4.0], "600 K": [3.6, 3.6, 3.5, 3.3], "900 K": [3.0, 3.0, 3.0, 2.8]}, "highest_power_factor_over_relaxation_time_1e10_W_per_m_K2_s": {"300 K": 26, "600 K": 43, "900 K": 47}, "doping_at_that_power_factor_per_cm3": {"300 K": 5e+20, "600 K": 8e+20, "900 K": 9e+20}, "seebeck_coefficient_at_that_power_factor_microvolt_per_K": {"300 K": -150, "600 K": -180, "900 K": -190}, "gap_of_these_bands_eV": 3.12}, "structure": {"cell": {"a": 9.634, "b": 6.03, "c": 5.297, "beta": 100.75}, "sites": [["Mg", "4i", 0.2976, 0, 0.9202], ["Pt", "2a", 0, 0, 0], ["Pt", "4h", 0, 0.2516, 0.5], ["O", "4i", 0.1046, 0, 0.3645], ["O", "4i", 0.3961, 0, 0.6274], ["O", "8j", 0.1224, 0.2276, 0.8574]], "relaxed_in": "r²SCAN", "starting_structure": "a calculated one from the Alexandria database"}, "ground_state": {"method": "r²SCAN", "program": "dft", "energy_above_hull_meV_per_atom": 35, "magnetic_order": "none"}, "notes_on_the_results": {"notes": ["The bands are r²SCAN's, corrected by a fit to HSE06's own levels at 43 k-points. Near the edges the fit misses a point that is left out of it by about 3 meV, on average.", "The bands have a gap of 3.12 eV, against a gap of 1.80 eV in r²SCAN with spin–orbit coupling.", "Within 0.3 eV of their bottom, the conduction bands have minima at a point near k = (0.58, 0, −0.42) (2 valleys) and at a point near k = (0.28, 0.47, 0.31) (4 valleys, 0.02 eV higher). Here k is in the reciprocal axes of the conventional cell. Valleys with a barrier of under 15 meV between them count as one.", "The remaining notes are on the crystal's structure and ground state.", "Another structure of this formula, one built by analogy with a form of Ca₂Pt₃O₈, in space group R-3m, lies 8 meV per atom below the crystal."]}, "run_times": {"this_property": ["r²SCAN+SOC single point with band energies, 5 runs (13 atoms, 72 k-points): from 11 s (bands at 13 k-points) to 62 s (bands at 113 k-points) on 16 vCPUs (Intel Xeon), summing to 2.5 min.", "Gaussian-process model of a hybrid's correction to the bands, 3 runs: 1 to 2 s each on 4 vCPUs (Intel Xeon), summing to 4 s.", "HSE06+SOC single point with band energies, 2 runs (13 atoms, 36 k-points, light settings): 60 s (bands at 18 k-points) and 1.9 min (bands at 12 k-points) on 16 vCPUs.", "BoltzTraP2, band interpolation and Boltzmann transport (13 atoms, 10 bands, 280 irreducible k-points): 5 s on 4 vCPUs (Intel Xeon).", "BoltzTraP2, band interpolation and search for valleys (13 atoms, 10 bands, 280 irreducible k-points): 2 s on 4 vCPUs (Intel Xeon).", "Together these used 88 vCPU-minutes."]}}